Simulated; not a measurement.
{"formula": "Cu2In", "space_group": "P6_3/mmc", "property": "surface energy and work function", "of": {"face": "(2 1 -3 0)", "termination": "half a plane of Cu, with CuIn at 0.48 Å beneath it as cut"}, "method": {"name": "r²SCAN on a slab", "program": "dft", "known_error": "In our r²SCAN tests, work functions were 0.2 eV too low on average and up to 0.7 (37 faces of 16 crystals), and five elements' mean surface energies within 21% of measurement; compounds' are untested."}, "notes": ["The surface stress is rough: in our test on one face of a metal, it went from 0.8 to 1.9 N/m with the mesh and the thickness.", "The cut leaves half of one plane on each side, and a face that ends in a whole plane can have very different values.", "The cut breaks 32.3 Cu–In (2.54 to 2.87 Å) and 25.9 Cu–Cu (2.66 to 2.87 Å) bonds per nm², for the two new faces together.", "The slab is bare and stoichiometric. A learned potential (PET-OMat) chose its cut and starting positions, from which r²SCAN relaxed it, with its middle held. A reconstruction may have been missed, and no other thickness was tried.", "The remaining notes are on the crystal's structure and ground state.", "A real form can lie above another if it is made at high pressure or temperature. DFT can also misrank two forms, as r²SCAN puts rutile above anatase, and hcp Co above bcc."], "caution": "Some of these results are doubtful; see the notes after them.", "structure": {"cell": {"a": 4.405, "c": 5.31}, "sites": [["Cu", "2a", 0, 0, 0], ["Cu", "2c", "1/3", "2/3", 0.25], ["In", "2d", "1/3", "2/3", 0.75]], "relaxed_in": "r²SCAN", "starting_structure": "a calculated one from the Materials Project", "slab": {"atoms": 48, "thickness_A": 11.5, "surface_cell": {"a": 5.31, "b": 11.65, "gamma": 90.0}}}, "values": {"surface_energy_J_per_m2": 0.89, "work_function_eV": 4.3, "tensile_surface_stress_averaged_over_directions_N_per_m": 1.9, "outer_atoms_move_out_from_slab_middle_A": {"Cu": -0.44}}, "ground_state": {"method": "r²SCAN", "program": "dft", "energy_above_hull_meV_per_atom": 104, "magnetic_order": "none"}, "notes_on_the_results": {"notes": ["Relaxing forms new Cu–Cu bonds of 2.50 Å in place of severed ones.", "It moves In atoms by up to 1.2 Å, so the values are of a face that has rearranged, and may no longer end as it was cut.", "Relaxed in a learned potential, the crystal itself gains a little by distorting, which may have lowered this surface energy by up to 0.09 J/m².", "Another cut of this face gives 0.85 J/m², as the mean of its two sides.", "The remaining notes are on the crystal's structure and ground state.", "Another structure of this formula, one from Alexandria in space group Fd-3m, lies 102 meV per atom below the crystal."]}, "run_times": {"this_property": ["The learned potential PET-OMat, first guess at the structure, which DFT may not use (6 atoms): 13 s on 4 vCPUs (AMD EPYC).", "The learned potential PET-OMat, screening and relaxations of candidate slabs, 4 runs (at most 112 atoms): from 84 s (1 face) to 7.2 min (13 faces) on 16 vCPUs, summing to 12 min.", "r²SCAN relaxation in a fixed cell, 6 runs (cell with vacuum): from 18 min (48 atoms, 24 k-points, 4 steps) to 3.5 h (96 atoms, 15 k-points, 13 steps) on 16 vCPUs, summing to 6.6 h.", "r²SCAN single point, 9 runs: from 61 s (6 atoms, 2,256 k-points) to 8.7 min (48 atoms, 55 k-points, cell with vacuum) on 16 vCPUs, summing to 37 min.", "r²SCAN single point, 2 runs (96 atoms, cell with vacuum): 10 min (24 k-points) and 20 min (32 k-points) on 32 vCPUs (AMD EPYC).", "Together these used 134 vCPU-hours.", "These runs were for 6 cuts of its faces together."]}}